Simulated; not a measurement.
{"formula": "NiRhS4", "space_group": "P2_1/c", "property": "band gap", "method": {"name": "HSE06, without phonons or spin–orbit coupling", "program": "dft", "known_error": "In our tests on 44 magnetic insulators of 3d metals, HSE06 missed the measured gap, mostly an edge of absorption, by 0.7 eV on average, and was usually too wide."}, "notes": ["HSE06's band edges were sought on its k-mesh, at points where the ground state's bands lie at or near their edges, and where its own levels pointed to a narrower gap. So a place that symmetry doesn't fix is usually taken from those bands, and is only rough.", "HSE06 can open a false gap in a magnetic chalcogenide, pnictide or intermetallic compound of V, Cr, Fe, Co or Ni that is really a metal, or make a real gap far too wide: in one of our tests three times the measured one.", "Coordinates of k are in the reciprocal axes of the conventional cell.", "The remaining notes are on the crystal's structure and ground state.", "Without a U, r²SCAN can turn an insulating sulfide or selenide with moments into a metal, as r²SCAN did GaV₄S₈ in our tests, though most such metals had no gap in HSE06 either.", "r²SCAN can give a metal moments that are too large, or that the real one lacks, and can choose the wrong order."], "structure": {"cell": {"a": 5.731, "b": 5.677, "c": 5.699, "beta": 90.81}, "sites": [["Ni", "2a", 0, 0, 0], ["Rh", "2d", 0.5, 0, 0.5], ["S", "4e", 0.1047, 0.1063, 0.3948], ["S", "4e", 0.3936, 0.6075, 0.3911]], "relaxed_in": "r²SCAN", "starting_structure": "a calculated one from the Alexandria database"}, "values": {"band_gap_eV": 0.38, "gap_type": "indirect", "valence_top_at": "zone-boundary point k = (0, 0, 0.5)", "conduction_bottom_at": "near k = (0.31, 0.45, 0.05)", "least_direct_gap_eV": 0.45, "least_direct_gap_at": "near k = (0.3, 0.43, 0.06)"}, "ground_state": {"method": "r²SCAN", "program": "dft", "energy_above_hull_meV_per_atom": 48, "band_gap_eV": 0.0, "magnetic_order": "antiferromagnetic"}, "run_times": {"this_property": ["HSE06 single point with band energies, 6 runs (12 atoms, 90 k-points, spin-polarised): from 85 s (bands at 16 k-points) to 1.7 min (bands at 14 k-points) on 16 vCPUs (AMD EPYC), summing to 9.2 min.", "PBEsol+U single point, 2 runs (12 atoms, 3×3×3 k-mesh, spin-polarised): 11 s each on 4 vCPUs (AMD EPYC).", "PBEsol+U search for the lowest filling of the orbitals (12 atoms, 3×3×3 k-mesh, spin-polarised, light settings): 2.9 min on 4 vCPUs (AMD EPYC).", "Together these used 2.7 vCPU-hours."]}}